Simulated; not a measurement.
{"formula": "BaCaMg2In2", "space_group": "P-3m1", "property": "relaxed structure and formation energy", "method": {"name": "r²SCAN", "program": "dft", "known_error": "On alloys and other crystals with few anions or none in our tests, it missed measured formation enthalpies by 0.05 eV per atom and volumes by 1.5% on average. Its competing phases and elements may have used any of our builds. Put on one zero, their energies agreed within 0.13 meV per atom in nine of ten, but about one magnetic run in fifty ended in another state."}, "notes": ["A learned potential took the relaxation's first steps, and DFT finished it. No distortion of lower symmetry was looked for, except any that an order of spins or orbitals brings, so the crystal may be unstable against one.", "The hull is built from a list of measured and predicted phases of these elements, in the same method. Most of those were relaxed by a learned potential and then loosely by DFT, which in a few left the potential's cell as it was.", "The states at the Fermi level are averaged over about 0.1 eV.", "The formation energy is relative to bcc Ba, fcc Ca, hcp Mg and tetragonal In.", "Our list of phases has no other structure of this formula, so none was compared."], "structure": {"cell": {"a": 5.096, "c": 8.348}, "sites": [["Ba", "1a", 0, 0, 0], ["Ca", "1b", 0, 0, 0.5], ["Mg", "2d", "1/3", "2/3", 0.315], ["In", "2d", "1/3", "2/3", 0.7073]], "relaxed_in": "r²SCAN", "before_relaxation": {"source": "a calculated one from the Alexandria database", "space_group": "P-3m1", "cell": {"a": 5.131, "c": 8.289}, "sites": [["Ba", "1a", 0, 0, 0], ["Ca", "1b", 0, 0, 0.5], ["Mg", "2d", "1/3", "2/3", 0.3081], ["In", "2d", "1/3", "2/3", 0.7087]]}}, "values": {"formation_energy_eV_per_atom": -0.42, "energy_above_hull_meV_per_atom": 9, "cohesive_energy_eV_per_atom": 2.48, "band_gap_eV": 0.0, "states_at_fermi_level_per_eV_per_atom": 0.48, "unenhanced_sommerfeld_coefficient_mJ_per_K2_per_mol_of_atoms": 1.13, "density_g_per_cm3": 4.03, "volume_Å3_per_atom": 31.29, "magnetic_order": "none", "dimensions_of_bonding": 3, "is_polar": false, "nearest_neighbours_Å": {"Mg–In": 2.95, "Ca–Mg": 3.32, "Ba–In": 3.82}, "neighbours": {"Ba": "6 In at 3.82 Å, 6 Mg at 3.95 Å and 2 Ca at 4.17 Å", "Ca": "6 Mg at 3.32 Å, 6 In at 3.41 Å and 2 Ba at 4.17 Å", "Mg": "4 In (3 at 2.95 and 1 at 3.27 Å), 3 Ca at 3.32 Å and 3 Ba at 3.95 Å", "In": "4 Mg (3 at 2.95 and 1 at 3.27 Å), 3 Ca at 3.41 Å and 3 Ba at 3.82 Å"}, "lowest_mixture_of_other_formulas": [{"formula": "BaMgIn", "space_group": "P4/nmm", "share_of_atoms": 0.5, "formation_energy_eV_per_atom": -0.439, "structure_is_from": "Alexandria"}, {"formula": "CaMgIn", "space_group": "P-62m", "share_of_atoms": 0.5, "formation_energy_eV_per_atom": -0.419, "structure_is_from": "OQMD"}], "energy_above_that_mixture_meV_per_atom": 9}, "notes_on_the_results": {"notes": ["No moments survive from a start with parallel spins."]}, "run_times": {"relaxation_and_ground_state": ["The learned potential PET-MAD, first guess at the structure, which DFT may not use (6 atoms): 9 s on 4 vCPUs (AMD EPYC).", "r²SCAN single point, 4 runs (6 atoms): from 6 s (240 k-points, light settings) to 15 s (240 k-points, spin-polarised, light settings) on 4 vCPUs (AMD EPYC), summing to 43 s.", "r²SCAN relaxation (6 atoms, 243 k-points, 5 steps): 13 s on 4 vCPUs (AMD EPYC).", "r²SCAN single point with band energies (6 atoms, 288 k-points, bands at 173 k-points): 7 s on 16 vCPUs (AMD EPYC).", "Together these used 6.2 vCPU-minutes."]}}